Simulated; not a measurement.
{"formula": "ScSbSe3", "space_group": "R3m", "property": "point defect", "of": {"defect": "Se on Sb's site"}, "method": {"name": "r²SCAN+rVV10 supercell at one k-point, searched from several starting structures in PBEsol, corrected for its size, and set against HSE06's band edges", "program": "VASP 6.6.1, with our DFT code for the band edges and the permittivity, and pydefect 0.10.1 for the correction"}, "notes": ["Charges from +1 to −3 were calculated, in a supercell of 50 atoms whose images lie 10.4 Å apart. There, at one mean-value k-point, away from Γ, VASP relaxed 20 defect structures with PBEsol, and then, with r²SCAN+rVV10, the best at each charge that the defect held. A relaxation stops, often at its first step in the second functional, once it is predicted to gain under 4 meV more in the first or 8 meV in the second, and that gain is counted. One that runs out of steps may have up to 50 meV left. The size correction (after Kumagai and Oba) uses a static permittivity of 12 to 53 by axis.", "Only the nearest neighbours are listed, so longer bonds may be left out.", "The remaining notes are on the crystal's structure and ground state.", "Without spin–orbit coupling, a narrow gap in r²SCAN+rVV10 of a compound of Sb, Te, Hg or Tl can be too wide as well as too narrow.", "With spin–orbit coupling a gap in r²SCAN+rVV10 is usually too narrow, so it needn't be nearer the real one than the gap without."], "caution": "Some of these results are doubtful; see the notes after them.", "structure": {"cell": {"a": 3.935, "c": 28.501}, "sites": [["Sc", "3a", 0, 0, 0], ["Sb", "3a", 0, 0, 0.2031], ["Se", "3a", 0, 0, 0.38], ["Se", "3a", 0, 0, 0.6077], ["Se", "3a", 0, 0, 0.8157]], "relaxed_in": "r²SCAN+rVV10", "starting_structure": "a calculated one, made by putting other elements into a structure from the Materials Project or the Crystallography Open Database and relaxing it with the learned potential PET-OMat"}, "values": {"host_band_gap_eV": 1.24, "stable_charges": [0, -1, -3], "further_charges_may_be_stable": true, "transition_levels": [{"charges": "0/-1", "above_valence_band_eV": 0.01, "below_conduction_band_eV": 1.23, "kind": "shallow acceptor"}, {"charges": "-1/-3", "above_valence_band_eV": 0.19, "below_conduction_band_eV": 1.05}], "formation_energy_with_fermi_level_at_valence_band_top_eV": {"+1": 1.07, "0": 0.93, "-1": 0.94, "-3": 1.31}, "formation_energy_with_fermi_level_in_mid_gap_eV": -0.54, "growth_for_these_energies": {"favours_the_defect": "most", "chemical_potentials_from_elements_at_0_K_eV": {"Se": -0.01, "Sb": -0.71}, "in_equilibrium_with": ["the phases into which the crystal would decompose, in its place", "solid Sb₂Se₃ from the Materials Project", "solid SbSe₂ (structure by analogy)"]}, "opposite_growth": {"chemical_potentials_from_elements_at_0_K_eV": {"Se": -0.48, "Sb": 0.0}, "in_equilibrium_with": ["the phases into which the crystal would decompose, in its place", "elemental Sb", "solid Sb₂Se₃ from the Materials Project"], "adds_to_formation_energy_eV": 1.18}}, "ground_state": {"method": "r²SCAN+rVV10", "program": "our DFT code", "energy_above_hull_meV_per_atom": 41, "magnetic_order": "none"}, "notes_on_the_results": {"notes": ["Aligned by the mean electrostatic potential, HSE06's valence-band top lies 0.09 eV below r²SCAN+rVV10's, and its conduction-band bottom 0.05 eV above r²SCAN+rVV10's, whose gap is 1.10 eV with the supercell's settings. These values leave out spin–orbit coupling, which narrows the ground state's gap by 0.26 eV. Unless it is said below, a deep level stays put while those edges move, so its depth changes by that edge's shift.", "The level (0/−1) is shallow: no deeper state of its hole was found by a search that began in PBEsol, and a hydrogen-like model with a calculated band mass of 0.77 free-electron masses binds it by roughly 0.01 eV. The level (−1/−3) is where those two charges cross, but the charge −2 may be stable between them, since its hole might trap itself in so polar a crystal, and no distortion that would trap it was calculated. The charge of −1 may not be stable at all, since the state at a charge of −2 may lie lower. No positive state was found to be stable in the gap (though the crossing (+1/−1) lies only 0.06 eV inside the valence band).", "At a charge of −1, it has 3 Se at 2.51 to 2.63 Å, where Sb had 6 Se at 2.75 to 3.05 Å (of which 3 Se are now 3.98 to 4.01 Å away), and lies 1.3 Å off the site. At a charge of −3, it has 2 Se at 2.48 to 2.75 Å and 1 Sb at 2.64 Å, where Sb had 6 Se at 2.75 to 3.05 Å (of which 4 Se are now 3.33 to 4.48 Å away), and lies 1.5 Å off the site, and one Se atom has moved 0.9 Å away from the defect's site.", "At a charge of +1 it or the atoms near it can rearrange, but the best such structure that was found misses being stable by 0.14 eV where it comes nearest: it has 6 Se at 2.48 to 3.15 Å, where Sb had 6 Se at 2.75 to 3.05 Å.", "These energies put the crystal 41 meV per atom above its competing phases of other formulas, so it is taken as level with them, which narrows the chemical potentials' range or fixes them.", "These further numbers aren't settled. By r²SCAN+rVV10's own states, at +1, 0, −1, −2 and −3, (−2/−3) lies 0.20 eV inside the valence band.", "With the Fermi level less than 0.80 eV below the conduction-band bottom its energy is below zero, so it would form until it had pushed the Fermi level back.", "The remaining notes are on the crystal's structure and ground state.", "Another structure of this formula, one from Alexandria in space group P2_1/m, lies 14 meV per atom below the crystal."], "on_the_method": {"known_error": "This sort of defect wasn't checked systematically, but donors' levels deeper than 0.1 eV were 0.4 eV from measured ones on average, and anion vacancies' 0.6 eV; formation energies were 0.5 eV off for Schottky and Frenkel pairs, nearly all in halides, and a like calculation of neutral oxygen vacancies was 0.8 eV off."}}, "run_times": {"this_property": ["Our DFT code, r²SCAN single point, 2 runs (5 atoms): 6 s (100 k-points) and 7 s (392 k-points) on 4 vCPUs (AMD EPYC).", "Our DFT code, r²SCAN single point with band energies, 4 runs (5 atoms, 100 k-points): from 7 s (bands at 60 k-points) to 9 s (bands at 19 k-points) on 4 vCPUs (AMD EPYC), summing to 31 s.", "Our DFT code, HSE06 single point with band energies (5 atoms, 121 k-points, bands at 3 k-points): 56 s on 16 vCPUs (AMD EPYC).", "Our DFT code, r²SCAN single point with band energies (5 atoms, 169 k-points, bands at 4 k-points): 7 s on 4 vCPUs (AMD EPYC).", "Our DFT code, r²SCAN DFPT Γ-point phonons, permittivity and Born charges with their ground state (5 atoms, 242 k-points, further k-points of its own for the field's response): 38 s on 16 vCPUs (AMD EPYC).", "pydefect, finite-size charge corrections, 21 runs: 2 to 3 s each on 4 vCPUs (Intel Xeon), summing to 46 s.", "Its runs, timed or not, include those on the perfect crystal, and any on an element, but not those behind its hull of competing phases."]}}